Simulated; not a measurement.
{"formula": "MgTe", "space_group": "P6_3/mmc", "property": "electronic permittivity and Born charges", "method": {"name": "HSE06 perturbation theory, with the ions held, on the structure from r²SCAN+rVV10", "program": "dft", "known_error": "In our tests of HSE06 on 19 crystals without moments, the electronic permittivity was typically 2% from the measured one, and at worst 35% too low."}, "notes": ["The indices and the reflectance, at normal incidence, hold well below the gap and above the vibrations, and the polarisability is by Clausius and Mossotti's relation. A single permittivity is a mean over directions, and the single index and the reflectance follow from the mean electronic permittivity. The principal indices are listed lowest first, and the birefringence is their spread.", "Tensors have x along a and y in the plane of a and b, and a Born tensor is that of the atom at its site's listed position, with a row for each direction of the field.", "The structure's stability wasn't tested in HSE06.", "The values leave out spin–orbit coupling.", "The remaining notes are on the crystal's structure and ground state.", "The gap in r²SCAN+rVV10 is typically 20 to 30% too narrow, by our tests.", "With spin–orbit coupling a gap in r²SCAN+rVV10 is usually too narrow, so it needn't be nearer the real one than the gap without."], "caution": "Some of these results are doubtful; see the notes after them.", "structure": {"cell": {"a": 4.192, "c": 6.837}, "sites": [["Mg", "2a", 0, 0, 0], ["Te", "2c", "1/3", "2/3", 0.25]], "relaxed_in": "r²SCAN+rVV10", "starting_structure": "a calculated one from the Open Quantum Materials Database"}, "values": {"electronic_permittivity": 7.75, "refractive_index": 2.78, "principal_refractive_indices": [2.777, 2.777, 2.795], "birefringence": 0.019, "reflectance_below_the_gap": 0.222, "electronic_polarisability_Å3_per_formula_unit": 8.6, "electronic_permittivity_tensor": [[7.71, 0, 0], [0, 7.71, 0], [0, 0, 7.81]], "born_charges_e": [{"site": "Mg", "mean": 2.59, "tensor": [[2.57, 0, 0], [0, 2.57, 0], [0, 0, 2.63]]}, {"site": "Te", "mean": -2.59, "tensor": [[-2.57, 0, 0], [0, -2.57, 0], [0, 0, -2.63]]}]}, "ground_state": {"method": "r²SCAN+rVV10", "program": "dft", "energy_above_hull_meV_per_atom": 23, "magnetic_order": "none"}, "notes_on_the_results": {"notes": ["Where the gap without exact exchange is narrow or closed, as it is here, HSE06's electronic permittivity can be far off.", "The remaining notes are on the crystal's structure and ground state.", "The crystal lies 23 meV per atom above another structure of this formula, a measured one (COD 1538744) in space group P6_3mc."]}, "run_times": {"this_property": ["HSE06 single point (4 atoms, 75 k-points): 5 s on 16 vCPUs (AMD EPYC).", "HSE06 DFPT permittivity and Born charges with their ground state (4 atoms, 75 k-points, 600-point k-mesh for the field's response in a reduced basis, 18-point k-mesh for the exact exchange in that response): 2.6 min on 16 vCPUs (AMD EPYC).", "Together these used 43 vCPU-minutes."]}}